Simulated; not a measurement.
{"formula": "Sc2RuZnC", "space_group": "P4/mmm", "property": "relaxed structure and formation energy", "method": {"name": "r²SCAN", "program": "dft", "known_error": "On alloys and other crystals with few anions or none in our tests, it missed measured formation enthalpies by 0.05 eV per atom and volumes by 1.5% on average. Its competing phases and elements may have used any of our builds. Put on one zero, their energies agreed within 0.13 meV per atom in nine of ten, but about one magnetic run in fifty ended in another state."}, "notes": ["A learned potential took the relaxation's first steps, and DFT finished it. No distortion of lower symmetry was looked for, except any that an order of spins or orbitals brings, so the crystal may be unstable against one.", "The hull is built from a list of measured and predicted phases of these elements, in the same method. Most of those were relaxed by a learned potential and then loosely by DFT, which in a few left the potential's cell as it was.", "In our tests the cohesive energies of 22 transition metals missed by 0.4 eV per atom on average, and a compound carries its elements' errors in proportion.", "The states at the Fermi level are averaged over about 0.1 eV.", "Our list of phases has no other structure of this formula, so none was compared."], "values": {"formation_energy_eV_per_atom": -0.529, "energy_above_hull_meV_per_atom": 29, "cohesive_energy_eV_per_atom": 5.22, "band_gap_eV": 0.0, "states_at_fermi_level_per_eV_per_atom": 0.24, "unenhanced_sommerfeld_coefficient_mJ_per_K2_per_mol_of_atoms": 0.58, "density_g_per_cm3": 5.61, "volume_Å3_per_atom": 15.88, "magnetic_order": "none", "dimensions_of_bonding": 3, "is_polar": false, "nearest_neighbours_Å": {"Ru–C": 1.93, "Sc–C": 2.27, "Sc–Zn": 2.98}, "neighbours": {"Sc": "2 C at 2.27 Å (180° apart), 4 Ru at 2.98 Å, 4 Zn at 2.98 Å and 4 Sc at 3.21 Å", "Ru": "2 C at 1.93 Å (180° apart), 8 Sc at 2.98 Å and 4 Zn at 3.21 Å", "Zn": "8 Sc at 2.98 Å and 4 Ru at 3.21 Å [cuboctahedron]", "C": "2 Ru at 1.93 Å (180° apart) and 4 Sc at 2.27 Å [CRu₂Sc₄ octahedron]"}, "shortest_distances_of_other_pairs_Å": {"Ru–Ru": 3.85, "Zn–Zn": 3.85}, "lowest_mixture_of_other_formulas": [{"formula": "Sc3RuC4", "space_group": "C2/m", "share_of_atoms": 0.339, "formation_energy_eV_per_atom": -0.589, "structure_is_from": "the Materials Project"}, {"formula": "Sc6Ru5Zn", "space_group": "Immm", "share_of_atoms": 0.277, "formation_energy_eV_per_atom": -0.591, "structure_is_from": "Alexandria"}, {"formula": "Sc3Zn3C", "space_group": "Fd-3m", "share_of_atoms": 0.215, "formation_energy_eV_per_atom": -0.561, "structure_is_from": "Alexandria"}, {"formula": "ScRuZn2", "space_group": "I4/mmm", "share_of_atoms": 0.169, "formation_energy_eV_per_atom": -0.438, "structure_is_from": "Alexandria"}], "energy_above_that_mixture_meV_per_atom": 29}, "structure": {"cell": {"a": 4.54, "c": 3.852}, "sites": [["Sc", "2e", 0, 0.5, 0.5], ["Ru", "1a", 0, 0, 0], ["Zn", "1c", 0.5, 0.5, 0], ["C", "1b", 0, 0, 0.5]], "relaxed_in": "r²SCAN", "before_relaxation": {"source": "a calculated one from the Alexandria database", "space_group": "P4/mmm", "cell": {"a": 4.56, "c": 3.882}, "sites": [["Sc", "2e", 0, 0.5, 0.5], ["Ru", "1a", 0, 0, 0], ["Zn", "1c", 0.5, 0.5, 0], ["C", "1b", 0, 0, 0.5]]}}, "notes_on_the_results": {"notes": ["The formation energy is relative to hcp Sc (ferromagnetic in r²SCAN, unlike the real metal; the moments lower that metal by about 40 meV per Sc atom), hcp Ru, hcp Zn and graphite.", "No lower state came from starting with parallel or opposed spins."]}, "run_times": {"relaxation_and_ground_state": ["The learned potential PET-MAD, first guess at the structure, which DFT may not use (5 atoms): 14 s on 4 vCPUs (AMD EPYC).", "r²SCAN single point, 10 runs: from 5 s (5 atoms, 384 k-points, spin-polarised, light settings) to 11 s (5 atoms, 1,134 k-points) on 4 vCPUs (AMD EPYC), summing to 79 s.", "r²SCAN relaxation (5 atoms, 448 k-points, 4 steps): 9 s on 4 vCPUs (AMD EPYC).", "r²SCAN single point with band energies (5 atoms, 504 k-points, bands at 237 k-points): 9 s on 4 vCPUs (AMD EPYC).", "Together these used 7.4 vCPU-minutes."]}}